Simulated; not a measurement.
{"formula": "CaCu2O3", "space_group": "Pmmn", "property": "refractive index and optical absorption", "method": {"name": "r²SCAN by independent particles, moved to HSE06's gap, without excitons, local fields, phonons or spin–orbit coupling", "program": "our DFT code", "known_error": "We have no test on magnets, and in our tests on 54 other crystals with direct gaps over 1.2 eV, it missed the refractive index measured below the gap by 3% on average."}, "notes": ["The onsets share the error of HSE06's gap. In our tests on nine magnetic oxides of copper, HSE06's gap was always wider than the measured one, by 1.4 eV on average.", "The remaining notes are on the crystal's structure and ground state.", "r²SCAN can choose the wrong magnetic order, or give one to a crystal that really has none."], "caution": "Some of these results are doubtful; see the notes after them.", "structure": {"origin_choice": 2, "cell": {"a": 4.046, "b": 10.243, "c": 3.524}, "sites": [["Ca", "2a", 0.25, 0.25, 0.1167], ["Cu", "4e", 0.25, 0.5846, 0.3767], ["O", "2b", 0.25, 0.75, 0.1516], ["O", "4e", 0.25, 0.0844, 0.5912]], "relaxed_in": "r²SCAN", "starting_structure": "a calculated one from the Materials Project"}, "values": {"refractive_index_at_long_wavelengths": 2.31, "electronic_permittivity": 5.53, "refractive_index_at_589_nm": 2.48, "refractive_index_at_589_nm_by_polarisation": {"along a": 3.34, "along b": 2.19, "along c": 1.9}, "birefringence_at_long_wavelengths": 1.077, "birefringence_at_589_nm": 1.435, "abbe_number": 9.0, "onset_of_direct_absorption_at_1_per_μm_eV": 3.5, "onset_above_band_gap_eV": 0.22, "onset_of_direct_absorption_at_10_per_μm_eV": 3.53, "direct_absorption_at_589_nm_per_μm": 0, "efficiency_of_an_ideal_solar_cell_0.5_μm_thick_by_direct_absorption_percent": 1.2}, "ground_state": {"method": "r²SCAN", "program": "our DFT code", "energy_above_hull_meV_per_atom": 36, "magnetic_order": "antiferromagnetic"}, "notes_on_the_results": {"notes": ["Every transition is moved up by 2.31 eV, which makes the least direct gap 3.50 eV, as in HSE06. The band gap in HSE06 is 3.28 eV, and without phonons nothing is absorbed between the two.", "The transition across r²SCAN's least direct gap is weak: its Kane energy 2|p|²/m is 0.08 eV, as a mean over polarisations (0.22 along a, 0.03 along b and 0.00 along c). Several states lie at each end, and the Kane energy is summed over those at one end. The first transition at that point whose mean Kane energy is 1 eV or more lies 0.20 eV higher. But absorption is strong just above that gap, so the transition across the least direct gap doesn't describe the edge.", "Some polarisation reaches 1 per μm at 3.50 eV, and at 3.75 eV all of them do, a spread of 0.26 eV. By axis, it is first reached at 3.50 eV along a, 3.50 eV along b and 3.67 eV along c.", "Up to 10 eV, the mean ε₂, smoothed, has peaks of 23 at 3.8 eV, 4.0 at 4.9 eV, 1.5 at 6.4 eV and 4.5 at 8.9 eV.", "The mean indices, the absorption, its onsets and the efficiency are from n and k averaged over the three principal polarisations, whose permittivities are the eigenvalues of the complex tensor. The electronic permittivity is the mean of those eigenvalues in the static limit, and so needn't be the mean index squared.", "The shift exceeds the gap that it corrects, so the strength of the absorption near the edge is uncertain. Where that absorption is strong, the index is uncertain too, even at long wavelengths. In a magnet one shift for all transitions is crude, and those within an ion's own shell, which colour many such crystals, are missing. Its magnetic order, with its orbitals, has less symmetry than the given structure, and so adds to any difference between polarisations. Domains, or warmth, would average that part out.", "The remaining notes are on the crystal's structure and ground state.", "An estimate puts this formula's other structure higher. It rests on a stored DFT result in VASP's r²SCAN, shifted by a fit to the scale of our DFT code's r²SCAN. Only the shift depends on a structure that a learned potential relaxed.", "Without a U, the gap in r²SCAN of a compound with moments on an open d shell can be several times too narrow."]}, "run_times": {"this_property": ["Our DFT code, HSE06 single point with band energies (24 atoms, 24 k-points, bands at 4 k-points, spin-polarised): 8.1 min on 16 vCPUs (Intel Xeon).", "Our DFT code, r²SCAN single point with independent-particle optics, 2 runs (24 atoms, 144 k-points, spin-polarised): 53 s (1 k-point for the optics, 51 empty bands) and 39 min (86 empty bands) on 16 vCPUs (AMD EPYC).", "Together these used 13 vCPU-hours."]}}